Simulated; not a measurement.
{"formula": "Ba3SrP2N6", "space_group": "P-3m1", "property": "electric field gradients and quadrupole couplings", "method": {"name": "r²SCAN", "program": "dft", "known_error": "In our tests on 74 crystals, 83 quadrupole couplings of various elements lay typically 10% from the measured ones, and within 25% four times in five, though small ones can be far off."}, "notes": ["The gradients are for atoms at rest. Vzz is the tensor's principal value of largest size. A coupling is the size of eQVzz/h, for the isotope's tabulated quadrupole moment Q (Stone, IAEA, INDC(NDS)-0833, 2021). A site's number counts its element's sites in the structure's order."], "values": {"sites": {"Ba1": {"Vzz_1e21_V_per_m2": -17.6, "asymmetry": 0.0, "isotope": "137Ba", "quadrupole_coupling_size_MHz": 101, "highest_NQR_line_MHz": 50.3}, "Ba2": {"Vzz_1e21_V_per_m2": 24.5, "asymmetry": 0.0, "isotope": "137Ba", "quadrupole_coupling_size_MHz": 140, "highest_NQR_line_MHz": 69.8}, "Sr": {"Vzz_1e21_V_per_m2": -4.54, "asymmetry": 0.0, "isotope": "87Sr", "quadrupole_coupling_size_MHz": 33.5, "highest_NQR_line_MHz": 5.58}, "P": {"Vzz_1e21_V_per_m2": 9.76, "asymmetry": 0.0}, "N": {"Vzz_1e21_V_per_m2": -3.61, "asymmetry": 0.38, "Vzz_axis": "at right angles to c", "isotope": "14N", "quadrupole_coupling_size_MHz": 1.79, "highest_NQR_line_MHz": 1.51}}}, "structure": {"cell": {"a": 6.107, "c": 7.198}, "sites": [["Ba", "1a", 0, 0, 0], ["Ba", "2d", "1/3", "2/3", 0.2928], ["Sr", "1b", 0, 0, 0.5], ["P", "2d", "1/3", "2/3", 0.7387], ["N", "6i", 0.1842, 0.8158, 0.7308]], "relaxed_in": "r²SCAN", "starting_structure": "a calculated one from the Alexandria database"}, "ground_state": {"method": "r²SCAN", "program": "dft", "energy_above_hull_meV_per_atom": 65, "magnetic_order": "none"}, "notes_on_the_results": {"notes": ["By Löwdin's projections, N's p orbital along the axis of Vzz holds 1.56 electrons, and the two across it 1.39 each on average. These counts move charge from anions to cations, so they compare only between sites with like neighbours, and to about 0.03 electron. In our tests an imbalance of under 0.2 electron followed the gradient poorly.", "The remaining notes are on the crystal's structure and ground state.", "At its size, the gap in r²SCAN is typically 20 to 40% too narrow, by our tests, and can be under half the real one."]}, "run_times": {"this_property": ["r²SCAN single point with electric field gradients (12 atoms, 180 k-points): 9 s on 4 vCPUs (AMD EPYC).", "r²SCAN single point (12 atoms, 180 k-points): 12 s on 4 vCPUs (AMD EPYC).", "Together these used 84 vCPU-seconds."]}}